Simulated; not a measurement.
{"formula": "CaMgF4", "space_group": "P4/nbm", "property": "orbital make-up of the electronic states", "method": {"name": "r²SCAN, with Löwdin's projections of the states", "program": "our DFT code", "known_error": "In our tests on 61 crystals, our DFT code and VASP agreed within 0.05 eV on a centre and 1 point on a share nine times in ten, but another choice of orbitals often changes a share by 10 to 60% of itself, and typically moves a centre by 0.1 eV, or by 0.3 for an early metal's d and 0.7 for a metal's p."}, "notes": ["Our DFT code projects the states on free atoms' orbitals, made orthogonal by Löwdin's method, and our own script averages over energy, so counts and shares are approximate.", "A shell's centre is the mean energy of the middle 80% of its filled states, over all its element's atoms, and its marks are the means around their 10% and 90% points. Its count includes its share of the bonds, so a formally empty shell has one too.", "What a shell has below the lowest energy that is counted, as in the 2s bands of N, O and F, is left out, so its count can be short.", "Energies are from the valence-band top, and states are counted down to −12 eV. A shell may have gaps between its marks, so its centre is a mean and needn't be a level. Weight in a distant band can pull a mark far out, and the centre too.", "The shares of the highest filled and the lowest empty state are means over any states that are degenerate with them. Those within 0.3 eV can differ, since a flatter band nearby can outweigh that state.", "The empty d shell of Ca is projected on for the shares, and not for the counts.", "The d shell of Ca is wide enough to take in part of the neighbours' states, so its weight in the filled states can be too high.", "The remaining notes are on the crystal's structure and ground state.", "The gap of a halide in r²SCAN is typically 25 to 35% too narrow, by our tests."], "caution": "Some of these results are doubtful; see the notes after them.", "values": {"filled_shells": {"F 2p": {"electrons_per_atom": 5.8, "centre_eV": -1.21, "lower_mark_eV": -2.3, "upper_mark_eV": -0.2}}, "shares_within_0.3_eV_of_the_valence_band_top_percent": {"F 2p": 99, "Ca 3d": 1, "the rest": 1}, "shares_within_0.3_eV_of_the_conduction_band_bottom_percent": {"F 2p": 2, "Ca 3d": 2, "the rest": 96}, "shares_of_the_highest_filled_state_percent": {"F 2p": 99}, "shares_of_the_lowest_empty_state_percent": {"Ca 3d": 1, "F 2p": 1, "the rest": 98}}, "structure": {"origin_choice": 2, "cell": {"a": 5.349, "c": 5.132}, "sites": [["Ca", "2a", 0.25, 0.25, 0], ["Mg", "2d", 0.75, 0.25, 0.5], ["F", "8m", 0.0581, 0.9419, 0.2551]], "relaxed_in": "r²SCAN", "starting_structure": "a calculated one from the Alexandria database"}, "ground_state": {"method": "r²SCAN", "program": "our DFT code", "energy_above_hull_meV_per_atom": 55, "magnetic_order": "none"}, "notes_on_the_results": {"notes": ["The rest of the states lies in shells that aren't named, such as most elements' outer s, or in no orbital, as between the atoms. At the conduction-band bottom it is so large that the named shells are a poor description. Most metals' empty p shells aren't projected on, so their neighbours' counts and shares take in part of that weight.", "The remaining notes are on the crystal's structure and ground state.", "Another structure of this formula, one from Alexandria in space group C2/c, lies 18 meV per atom below the crystal."]}, "run_times": {"this_property": ["Our DFT code, r²SCAN single point with density of states, 2 runs (12 atoms, 5×5×5 k-mesh, 11×11×11 k-mesh for the density of states): 7 to 9 s each on 16 vCPUs (AMD EPYC).", "Of these, the runs added for the analysis of the shells (methods run: r²SCAN) used 1.9 vCPU-minutes.", "Of these, the runs added for the analysis of the band edges (methods run: r²SCAN) used 2.4 vCPU-minutes.", "A calculation may also rest on runs that weren't added for it."]}}